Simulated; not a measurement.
{"formula": "Ca2MoO5", "space_group": "C2", "property": "large polarons", "method": {"name": "r²SCAN, by Fröhlich's model and Feynman's solution of it, from the band masses, the Born charges and the vibrations at Γ", "program": "dft", "known_error": "In our tests on six simple semiconductors and halides, the electrons' coupling lay within 20% of the value that follows from measurements in five (listed by Devreese, arXiv:cond-mat/0004497) and was half of it in CuCl (whose measured phonon we took from memory), and holes, edges of d or f bands and compounds of Pb, Bi or Po weren't tested."}, "notes": ["Masses are in electron masses, at the polar phonons' energy from each band edge, and α is the Fröhlich coupling. The model leaves out short-range forces, which can trap a carrier whatever its α.", "Here k is in the reciprocal vectors of the cell that is given.", "The remaining notes are on the crystal's structure and ground state.", "In a wide-gap oxide of Ti, V, Nb, Ta, Mo or W, the gap in r²SCAN is typically 0 to 15% below the measured edge of absorption, by our tests."], "caution": "Some of these results are doubtful; see the notes after them.", "values": {"electron_frohlich_coupling": null, "electron_polaron_binding_meV": null, "electron_polaron_mass_m_e": null, "hole_frohlich_coupling": 4.51, "hole_polaron_binding_meV": 354, "hole_polaron_mass_m_e": null, "mean_longitudinal_polar_phonon_meV": 75}, "structure": {"cell": {"a": 10.414, "b": 4.339, "c": 6.45, "beta": 124.41}, "sites": [["Ca", "4c", 0.1963, 0, 0.7431], ["Mo", "2a", 0, 0.0648, 0], ["O", "2a", 0, 0.4727, 0], ["O", "4c", 0.0454, 0.9758, 0.318], ["O", "4c", 0.2134, 0.9985, 0.1276]], "relaxed_in": "r²SCAN", "starting_structure": "a calculated one from the Alexandria database"}, "ground_state": {"method": "r²SCAN", "program": "dft", "energy_above_hull_meV_per_atom": 71, "magnetic_order": "none"}, "notes_on_the_results": {"notes": ["ε∞ is 3.54 and ε₀ is 9.67, and 1/ε∞ − 1/ε₀, as a mean over directions, is 0.175. The longitudinal polar modes that screen most lie between 41 and 106 meV.", "Electrons, at a point near k = (0.27, 0, 0.33): the conductivity mass is 5.2, and α uses ⟨√m⟩² = 6.6. Summed over the polar modes, α is 6.15, and with a mean phonon of 75 meV the length √(ħ/2mω) is 2.8 Å. The polaron is bound by 517 meV, and its mass is 83. With the band's anisotropy, the coupling is taken to add to the polaron's mass as α = 7.13 would in a round band. By direction and band, the masses run from about 3.5 to 13 or more, so one mass stands for them only roughly. The polaron's binding and mass are unsure, since so strongly coupled a carrier may well trap itself and hop, which a large polaron's model doesn't describe. None of these numbers for the electrons counts as a value, since in r²SCAN another valley at a point near k = (0.46, 0.28, −0.41), or a flat stretch of the band, lies within 0.05 eV of their edge, and the model leaves that out.", "Holes, at the zone-boundary point k = (1, 0, −0.5): the conductivity mass is 2.6, and α uses ⟨√m⟩² = 3.5. Summed over the polar modes, α is 4.51, and with a mean phonon of 74 meV the length √(ħ/2mω) is 3.8 Å. The polaron is bound by 354 meV, and its mass is 22. With the band's anisotropy, the coupling is taken to add to the polaron's mass as α = 6.32 would in a round band. By direction and band, the masses run from about 1.1 to 18 or more, so one mass stands for them only roughly. The polaron's mass counts as no value, since at so strong a coupling it rises steeply with any error in α, and the carrier may trap itself."]}, "run_times": {"this_property": ["r²SCAN DFPT Γ-point phonons, permittivity and Born charges with their ground state (8 atoms, 72 k-points, further k-points of its own for the field's response): 10 s on 16 vCPUs (AMD EPYC).", "r²SCAN single point with band energies, 8 runs (8 atoms, 72 k-points): from 7 s (bands at 2 k-points) to 21 s (bands at 196 k-points) on 4 vCPUs (AMD EPYC), summing to 86 s.", "Together these used 8.4 vCPU-minutes."]}}